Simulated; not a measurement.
{"formula": "CsInSnI4", "space_group": "I4mm", "property": "refractive index and optical absorption", "method": {"name": "r²SCAN+rVV10 by independent particles, moved to HSE06's gap, without excitons, local fields, phonons or spin–orbit coupling", "program": "dft", "known_error": "In our tests on 54 crystals with direct gaps over 1.2 eV, it missed the refractive index measured below the gap by 3% on average, while Abbe numbers were about a quarter too high, and absorption near the edge was often only half the measured."}, "notes": ["If p, d or f levels of I form a band edge, spin–orbit coupling mixes them, which can shrink the spread between polarisations.", "The onsets share the error of HSE06's gap. In our tests on 31 oxides and halides of Zn, Cd, Ga, In, Ge, Sn or Sb, HSE06's gap was nearly always narrower than the measured one, by 0.55 eV on average.", "If this is a halide perovskite, its gap with the coupling is far too narrow: in our tests by 0.5 eV with germanium, and in static cubic cells by 1.1 to 2.1 with tin and 1.5 with lead.", "Coordinates of k are in the reciprocal axes of the conventional cell.", "The remaining notes are on the crystal's structure and ground state.", "With spin–orbit coupling a gap in r²SCAN+rVV10 is usually too narrow, so it needn't be nearer the real one than the gap without."], "caution": "Some of these results are doubtful; see the notes after them.", "values": {"refractive_index_at_long_wavelengths": 2.53, "electronic_permittivity": 6.4, "refractive_index_at_589_nm": 2.64, "refractive_index_at_589_nm_by_polarisation": {"across c": 2.7, "along c": 2.6}, "birefringence_at_long_wavelengths": 0.295, "birefringence_at_589_nm": 0.099, "abbe_number": null, "onset_of_direct_absorption_at_1_per_μm_eV": 1.23, "onset_above_band_gap_eV": 0.01, "onset_of_direct_absorption_at_10_per_μm_eV": 1.9, "direct_absorption_at_589_nm_per_μm": 12, "efficiency_of_an_ideal_solar_cell_0.5_μm_thick_by_direct_absorption_percent": 32.6}, "structure": {"cell": {"a": 6.094, "c": 18.136}, "sites": [["Cs", "2a", 0, 0, 0], ["In", "2a", 0, 0, 0.2756], ["Sn", "2a", 0, 0, 0.6358], ["I", "2a", 0, 0, 0.4481], ["I", "2a", 0, 0, 0.7993], ["I", "4b", 0, 0.5, 0.1368]], "relaxed_in": "r²SCAN+rVV10", "starting_structure": "a calculated one from the Alexandria database"}, "ground_state": {"method": "r²SCAN+rVV10", "program": "dft", "energy_above_hull_meV_per_atom": 99, "magnetic_order": "none"}, "notes_on_the_results": {"notes": ["Every transition is moved up by 0.24 eV, which makes the least direct gap 1.23 eV, as in HSE06. That is also its band gap, to within 0.02 eV.", "The transition across r²SCAN+rVV10's least direct gap, at the zone-boundary point k = (0.5, 0.5, 0), is allowed: its Kane energy 2|p|²/m is 4.71 eV, as a mean over polarisations (7.1 across c and 0.00 along c). Another strong transition lies only 0.08 eV higher, and isn't counted.", "Some polarisation reaches 1 per μm at 1.23 eV, and at 2.40 eV all of them do, a spread of 1.16 eV. By axis, it is first reached at 1.23 eV across c and 2.40 eV along c.", "Up to 8 eV, the mean ε₂, smoothed by 0.1 eV, has peaks of 5.3 at 2.6 eV, 5.6 at 3.6 eV, 8.3 at 4.4 eV and 4.1 at 7.5 eV.", "Light of 589 nm lies above the direct gap, so the index there is the real part of a complex one, which we haven't tested and which can change fast with the wavelength. The mean index rises by 0.2040 from 656 to 486 nm, for an Abbe number of 8.1, which doesn't count, since the crystal absorbs at or near those wavelengths.", "Sunlight (AM1.5G) offers 38.9 mA/cm² above the band gap of 1.22 eV, of which a film 500 nm thick on a mirror, with no reflection at its front, absorbs 38.2. With only the radiative loss of a perfect absorber with that gap, a film's efficiency would be 32.6%.", "Spin–orbit coupling, which is left out, narrows the least direct gap by 0.23 eV, and may move the onsets by as much.", "The remaining notes are on the crystal's structure and ground state.", "At its size, the gap in r²SCAN+rVV10 is typically 20 to 40% too narrow, by our tests, and can be under half the real one."]}, "run_times": {"this_property": ["HSE06 single point with band energies (7 atoms, 75 k-points, bands at 3 k-points): 48 s on 16 vCPUs (Intel Xeon).", "r²SCAN+rVV10 single point with independent-particle optics (7 atoms, 75 k-points, 108 bands, k·p interpolation between the k-points): 81 s on 4 vCPUs (Intel Xeon).", "r²SCAN+rVV10 single point with independent-particle optics (7 atoms, 75 k-points, 1 k-point for the optics, 14 empty bands): 55 s on 4 vCPUs (Intel Xeon).", "Together these used 22 vCPU-minutes."]}}